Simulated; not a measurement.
{"formula": "UGeCl6", "space_group": "R-3", "property": "electric field gradients and quadrupole couplings", "method": {"name": "r²SCAN+U (U = 1 eV on uranium)", "program": "dft", "known_error": "In our tests on 74 crystals, none a known magnet or with a U, 83 quadrupole couplings lay typically 10% from the measured ones, but small ones can be far off, and in four salts with nearly degenerate d orbitals Fe's Mössbauer splittings were mostly 1.6 to 3 times too large."}, "notes": ["The gradients are for atoms at rest. Vzz is the tensor's principal value of largest size. A coupling is the size of eQVzz/h, for the isotope's tabulated quadrupole moment Q (Stone, IAEA, INDC(NDS)-0833, 2021).", "Spin–orbit coupling is left out, which can move the gradients at and beside U. In our tests it moved some heavy elements' by next to nothing, and Bi's in Bi₂Se₃ by over half.", "The gradients are those of the magnetic state, whose order, uneven filling of the orbitals or slight distortion can give a site a gradient or an asymmetry that the structure's symmetry forbids. Where it makes a site's atoms differ, the largest is given. An NQR line leaves out the hyperfine field of that order, which would split it.", "The remaining notes are on the crystal's structure and ground state.", "The ground state's moments on uranium are the spins alone, without the orbital moments that spin–orbit coupling brings. The real moments on uranium, and their order, may be quite different, or they may vanish.", "In our tests on UO₂, CeO₂ and CeF₃, the gap in r²SCAN+U was about 1 to 3 eV too narrow (against the measured gaps in Chen and Kaltsoyannis, J. Phys. Chem. C 126, 11426, 2022; Lukens et al., Chemical Science, 2023; and Itoh et al., Journal of Luminescence, 2009).", "With spin–orbit coupling a gap in r²SCAN+U is usually too narrow, so it needn't be nearer the real one than the gap without.", "r²SCAN+U can choose the wrong magnetic order, or give one to a crystal that really has none."], "caution": "The crystal's structure or ground state is in some doubt; see the notes after the results.", "structure": {"cell": {"a": 6.545, "c": 18.393}, "sites": [["U", "3a", 0, 0, 0], ["Ge", "3b", 0, 0, 0.5], ["Cl", "18f", 0.0043, 0.3405, 0.7506]], "relaxed_in": "r²SCAN+U (U = 1 eV on uranium)", "starting_structure": "a calculated one from the Alexandria database"}, "values": {"sites": {"U": {"Vzz_1e21_V_per_m2": null}, "Ge": {"Vzz_1e21_V_per_m2": -0.112, "asymmetry": 0.0, "isotope": "73Ge", "quadrupole_coupling_size_MHz": 0.53, "highest_NQR_line_MHz": 0.088}, "Cl": {"Vzz_1e21_V_per_m2": 8.89, "asymmetry": 0.35, "Vzz_axis": "at 31° to its shortest bond (to U)", "isotope": "35Cl", "quadrupole_coupling_size_MHz": 17.6, "highest_NQR_line_MHz": 8.97}}}, "ground_state": {"method": "r²SCAN+U", "program": "dft", "energy_above_hull_meV_per_atom": 66, "magnetic_order": "ferromagnetic", "kind_of_order_is_decided_in_this_method": false}, "notes_on_the_results": {"notes": ["In 10²¹ V/m², Vzz comes out as +3.13 (asymmetry 0.00) at U. That isn't given as a value, since the f shell may be partly filled, and this calculation can't be relied on for which of its orbitals are filled.", "By Löwdin's projections, Cl's p orbital along the axis of Vzz holds 1.66 electrons, and the two across it 1.84 each on average. These counts move charge from anions to cations, so they compare only between sites with like neighbours, and to about 0.03 electron. In our tests an imbalance of under 0.2 electron followed the gradient poorly.", "The remaining notes are on the crystal's structure and ground state.", "The magnetic order is undecided, since the lowest states are too close to rank with confidence.", "The gap depends on the order: in r²SCAN+U and on the same k-points, another state, with opposed spins and no net moment, has a gap that is 0.19 eV wider.", "The electrons with a U may settle in several states, and this is the lowest that a search found in this cell."]}, "run_times": {"this_property": ["r²SCAN+U single point with electric field gradients (8 atoms, 200 k-points, spin-polarised): 57 s on 4 vCPUs (Intel Xeon).", "r²SCAN+U single point (8 atoms, 200 k-points, spin-polarised): 54 s on 4 vCPUs (Intel Xeon).", "Together these used 7.4 vCPU-minutes."]}}